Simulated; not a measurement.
{"formula": "K2Sn(NH2)6", "space_group": "R-3", "property": "relaxed structure and formation energy", "method": {"name": "r²SCAN", "program": "dft", "known_error": "On compounds other than oxides and halides in our tests, it missed measured formation enthalpies by 0.06 eV per atom and volumes by 1.6% on average. Its competing phases and elements may have used one too. Put on one zero, their energies agreed within 0.13 meV per atom in nine of ten, but about one magnetic run in fifty ended in another state."}, "notes": ["A learned potential took the relaxation's first steps, and DFT finished it. No distortion of lower symmetry was looked for, except any that an order of spins or orbitals brings, so the crystal may be unstable against one.", "The values with spin–orbit coupling rest on a further run, with no atom moved. All the others leave it out.", "The hull is built from a list of measured and predicted phases of these elements, in the same method. Most of those were relaxed by a learned potential and then loosely by DFT, which in a few left the potential's cell as it was.", "The formation energy leaves out zero-point energy, which matters with so much hydrogen, and in our tests those of compounds rich in N–H bonds lay 0.06 to 0.19 eV per atom below their measured enthalpies.", "A label such as H1 counts that element's sites, in the structure's order.", "The formation energy is relative to bcc K, grey Sn, N₂ molecules and H₂ molecules.", "Our list of phases has no other structure of this formula, so none was compared.", "The gap in r²SCAN is typically 20 to 30% too narrow, by our tests."], "structure": {"cell": {"a": 6.317, "c": 20.026}, "sites": [["K", "6c", 0, 0, 0.178], ["Sn", "3a", 0, 0, 0], ["N", "18f", 0.003, 0.2795, 0.0657], ["H", "18f", 0.0421, 0.7636, 0.2957], ["H", "18f", 0.0692, 0.5534, 0.2584]], "relaxed_in": "r²SCAN", "before_relaxation": {"source": "a calculated one from the Materials Project", "space_group": "R-3", "cell": {"a": 6.541, "c": 20.116}, "sites": [["K", "6c", 0, 0, 0.1804], ["Sn", "3a", 0, 0, 0], ["N", "18f", 0.0061, 0.2726, 0.0676], ["H", "18f", 0.0354, 0.7508, 0.2934], ["H", "18f", 0.0569, 0.5409, 0.2577]]}}, "values": {"formation_energy_eV_per_atom": -0.363, "energy_above_hull_meV_per_atom": 0, "cohesive_energy_eV_per_atom": 3.3, "band_gap_eV": 2.96, "gap_is_direct": true, "least_direct_gap_eV": 2.96, "density_g_per_cm3": 2.11, "volume_Å3_per_atom": 10.98, "magnetic_order": "none", "formation_energy_with_spin_orbit_eV_per_atom": -0.362, "band_gap_with_spin_orbit_eV": 2.96, "least_direct_gap_with_spin_orbit_eV": 2.96, "dimensions_of_bonding": 3, "is_polar": false, "nearest_neighbours_Å": {"N–H": 1.02, "Sn–N": 2.19, "K–N": 2.85}, "neighbours": {"K": "6 N (3 at 2.85 and 3 at 2.93 Å)", "Sn": "6 N at 2.19 Å [SnN₆ octahedron]", "N": "2 H at 1.02 Å (104° apart), 1 Sn at 2.19 Å and 2 K at 2.85 and 2.93 Å", "H1": "1 N at 1.02 Å, facing 1 N at 2.90 Å (N–H···N 154°, beyond van der Waals contact)", "H2": "1 N at 1.02 Å, facing 1 N at 2.97 Å (N–H···N 165°, beyond van der Waals contact)"}, "shortest_distances_of_other_pairs_Å": {"K–Sn": 3.57, "K–K": 3.68}, "lowest_mixture_of_other_formulas": [{"formula": "K(NH3)2NH2", "space_group": "C222_1", "share_of_atoms": 0.808, "formation_energy_eV_per_atom": -0.374, "structure_is_from": "the Materials Project"}, {"formula": "N2", "space_group": "Pa-3", "share_of_atoms": 0.067, "formation_energy_eV_per_atom": -0.016, "structure_is_from": "the Materials Project"}, {"formula": "KNH2", "space_group": "P2_1/m", "share_of_atoms": 0.066, "formation_energy_eV_per_atom": -0.421, "structure_is_from": "the Materials Project"}, {"formula": "K6Sn25", "space_group": "P4_332", "share_of_atoms": 0.059, "formation_energy_eV_per_atom": -0.169, "structure_is_from": "the Materials Project"}], "energy_above_that_mixture_meV_per_atom": -22}, "measured": ["Measured on K2Sn(NH2)6 (R-3m): density 2.15 g/cm³ (powder)."], "notes_on_the_results": {"notes": ["No moments survive from a start with parallel spins.", "The band gap is direct, at Γ."]}, "run_times": {"relaxation_and_ground_state": ["The learned potential PET-MAD, first guess at the structure, which DFT may not use (21 atoms): 15 s on 4 vCPUs (Intel Xeon).", "r²SCAN single point, 2 runs (21 atoms): 6 s (25 k-points) and 8 s (50 k-points, spin-polarised) on 4 vCPUs (AMD EPYC).", "r²SCAN single point (21 atoms, 196 k-points): 7 s on 16 vCPUs (AMD EPYC).", "r²SCAN relaxation (21 atoms, 50 k-points, 7 steps): 9 s on 16 vCPUs (AMD EPYC).", "r²SCAN single point with band energies (21 atoms, 50 k-points, bands at 63 k-points): 8 s on 16 vCPUs (AMD EPYC).", "r²SCAN single point with band energies (21 atoms, 50 k-points, bands at 3 k-points): 7 s on 4 vCPUs (AMD EPYC).", "r²SCAN+SOC single point with band energies (21 atoms, 25 k-points, bands at 8 k-points): 5 s on 16 vCPUs (AMD EPYC).", "Together these used 10 vCPU-minutes."]}}